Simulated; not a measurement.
{"formula": "Li2MoO3(TeO3)", "space_group": "P2_1/c", "property": "relaxed structure and ground state", "method": {"name": "rVV10", "program": "VASP 6.6.1", "in_general": "The crystal is relaxed with density functional theory in VASP, a plane-wave PAW code, using rVV10, a nonlocal van der Waals functional, with spin. DFT starts from a learned potential's guess (PET-MAD or PET-OMat) where that lies near the starting structure, and from the starting structure too where the guess goes far. A few collinear magnetic orders are tried wherever a moment survives, and the relaxation keeps the starting symmetry unless such an order lowers it. All this is at 0 K, for perfectly ordered crystals, without zero-point energy, spin–orbit coupling or a Hubbard U. VASP gives the energies, forces and stresses, and our own optimiser moves the atoms and the cell, with the stress corrected for the finite cutoff."}, "structure": {"cell": {"a": 5.409, "b": 13.225, "c": 8.48, "beta": 124.9}, "sites": [["Li", "4e", 0.0328, 0.0675, 0.2333], ["Li", "4e", 0.2641, 0.1472, 0.0206], ["Mo", "4e", 0.4739, 0.0879, 0.7531], ["Te", "4e", 0.1879, 0.709, 0.9379], ["O", "4e", 0.1572, 0.0534, 0.7583], ["O", "4e", 0.1883, 0.6903, 0.705], ["O", "4e", 0.2245, 0.2488, 0.6918], ["O", "4e", 0.3011, 0.023, 0.1604], ["O", "4e", 0.3184, 0.0909, 0.5045], ["O", "4e", 0.3329, 0.6527, 0.4616]], "relaxed_in": "rVV10", "starting_structure": "a measured one from the Crystallography Open Database", "before_relaxation": {"space_group": "P2_1/c", "cell": {"a": 5.383, "b": 13.003, "c": 8.454, "beta": 124.62}, "sites": [["Li", "4e", 0.0323, 0.07, 0.2329], ["Li", "4e", 0.2581, 0.1476, 0.0164], ["Mo", "4e", 0.4702, 0.0897, 0.7528], ["Te", "4e", 0.1861, 0.7078, 0.9346], ["O", "4e", 0.1642, 0.0534, 0.7641], ["O", "4e", 0.1935, 0.6919, 0.7115], ["O", "4e", 0.2164, 0.2489, 0.6916], ["O", "4e", 0.3038, 0.0197, 0.1633], ["O", "4e", 0.3102, 0.0909, 0.5079], ["O", "4e", 0.3346, 0.6559, 0.4671]]}}, "values": {"volume_Å3_per_atom": 12.44, "density_g_per_cm3": 4.45, "formation_energy_eV_per_atom": -1.966, "band_gap_eV": 2.87, "least_direct_gap_eV": 2.97, "magnetic_order": "none"}, "measured": ["Measured at 293 K: a = 5.383 Å, b = 13.003 Å, c = 8.454 Å and β = 124.62° (Nguyen and Halasyamani, Inorganic Chemistry, 2012; COD 4330275). The relaxed volume is 2.2% larger. In the measured cell, the relaxed fractional coordinates put every atom within 0.07 Å of its measured place."], "notes_on_the_results": {"notes": ["Relaxed Li₂MoO₃(TeO₃): space group P2_1/c, 40 atoms in the primitive cell, 12.44 Å³ per atom, 4.45 g/cm³", "Neighbours: Li1 has 5 O (4 at 1.92 to 2.04 and 1 at 2.74 Å) [1 more O at 2.99 Å]. Li2 has 5 O at 1.97 to 2.31 Å. Mo has 6 O (3 at 1.77 to 1.80 and 3 at 2.14 to 2.41 Å) [MoO₆ octahedron, uneven bonds, angles 75 to 105°]. Te has 3 O (1 at 1.91, 1 at 1.95 and 1 at 1.99 Å) [TeO₃ trigonal pyramid]. O1 has 1 Mo at 1.80 Å and 2 Li at 1.92 and 2.31 Å. O2 has 1 Te at 1.99 Å, 1 Mo at 2.14 Å and 1 Li at 2.15 Å. O3 has 1 Te at 1.91 Å, 2 Li at 2.10 and 2.74 Å and 1 Mo at 2.41 Å. O4 has 1 Mo at 1.77 Å and 2 Li at 1.96 and 1.97 Å. O5 has 1 Mo at 1.77 Å and 1 Li at 1.93 Å. O6 has 1 Te at 1.95 Å, 2 Li at 2.04 and 2.10 Å and 1 Mo at 2.19 Å. The shortest Li–Li distance is 2.92 Å and Li–Mo 3.16 Å.", "Formation energy: −1.966 eV per atom, from bcc Li (space group Im-3m), bcc Mo (space group Im-3m), trigonal Te (space group P3_121) and O₂ molecules.", "Magnetism: no moments survive from a start with parallel spins.", "Band gap (rVV10): 2.87 eV, indirect, from Γ to the zone-boundary point k = (0, 0.5, 0.5). The least direct gap is 2.97 eV, at Γ. Here k is in the reciprocal axes of the conventional cell."]}, "run_times": {"this_calculation": ["The learned potential PET-MAD, first guess at the structure, which DFT may not use (40 atoms): 56 s on 4 vCPUs (AMD EPYC).", "VASP, rVV10 single point, 2 runs (40 atoms): 2.7 min (12 k-points, spin-polarised, light settings) and 6.2 min (48 k-points) on 32 vCPUs.", "The learned potential PET-OMat, finite-difference Hessian to precondition DFT's relaxation (40 atoms): 16 s on 4 vCPUs (AMD EPYC).", "VASP, rVV10 relaxation (40 atoms, 12 k-points, 4 steps): 15 min on 32 vCPUs (Intel Xeon).", "VASP, rVV10 single point with band energies (40 atoms, 20 k-points, bands at 125 k-points): 16 min on 32 vCPUs (Intel Xeon).", "Together these used 21 vCPU-hours."]}}